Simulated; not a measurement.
{"formula": "C9H11NO5S", "space_group": "P2_1", "property": "electric field gradients and quadrupole couplings", "method": {"name": "r²SCAN+rVV10", "program": "dft", "known_error": "In our tests on 74 crystals, 83 quadrupole couplings of various elements lay typically 10% from the measured ones, and within 25% four times in five, though small ones can be far off."}, "notes": ["The gradients are for atoms at rest. Vzz is the tensor's principal value of largest size. A coupling is the size of eQVzz/h, for the isotope's tabulated quadrupole moment Q (Stone, IAEA, INDC(NDS)-0833, 2021). A site's number counts its element's sites in the structure's order.", "Our tests had no ²H, and no ¹⁴N in a molecule. Where water or a CH₃, NH₃ or NH₄ group turns, a measured coupling is an average, and can be far smaller.", "The remaining notes are on the crystal's structure and ground state.", "In a crystal of molecules, the gap in r²SCAN+rVV10 was typically 35 to 45% narrower than by G₀W₀ in our tests."], "caution": "Some of these results are doubtful; see the notes after them.", "values": {"sites": {"C1": {"Vzz_1e21_V_per_m2": 2.77, "asymmetry": 0.12}, "C2": {"Vzz_1e21_V_per_m2": 3.2, "asymmetry": 0.19}, "C3": {"Vzz_1e21_V_per_m2": 3.29, "asymmetry": 0.41}, "C4": {"Vzz_1e21_V_per_m2": 3.64, "asymmetry": 0.77}, "C5": {"Vzz_1e21_V_per_m2": -1.19, "asymmetry": 0.92}, "C6": {"Vzz_1e21_V_per_m2": 3.07, "asymmetry": 0.33}, "C7": {"Vzz_1e21_V_per_m2": -2.11, "asymmetry": 0.36}, "C8": {"Vzz_1e21_V_per_m2": 2.92, "asymmetry": 0.05}, "C9": {"Vzz_1e21_V_per_m2": 3.1, "asymmetry": 0.15}, "H1": {"Vzz_1e21_V_per_m2": 2.77, "asymmetry": 0.05, "isotope": "2H", "quadrupole_coupling_size_MHz": 0.192, "highest_NQR_line_MHz": 0.146}, "H2": {"Vzz_1e21_V_per_m2": 2.79, "asymmetry": 0.06, "isotope": "2H", "quadrupole_coupling_size_MHz": 0.193, "highest_NQR_line_MHz": 0.147}, "H3": {"Vzz_1e21_V_per_m2": 2.83, "asymmetry": 0.07, "isotope": "2H", "quadrupole_coupling_size_MHz": 0.196, "highest_NQR_line_MHz": 0.15}, "H4": {"Vzz_1e21_V_per_m2": 2.79, "asymmetry": 0.02, "isotope": "2H", "quadrupole_coupling_size_MHz": 0.193, "highest_NQR_line_MHz": 0.146}, "H5": {"Vzz_1e21_V_per_m2": 2.65, "asymmetry": 0.07, "isotope": "2H", "quadrupole_coupling_size_MHz": 0.183, "highest_NQR_line_MHz": 0.141}, "H6": {"Vzz_1e21_V_per_m2": 2.63, "asymmetry": 0.03, "isotope": "2H", "quadrupole_coupling_size_MHz": 0.182, "highest_NQR_line_MHz": 0.138}, "H7": {"Vzz_1e21_V_per_m2": 2.46, "asymmetry": 0.04, "isotope": "2H", "quadrupole_coupling_size_MHz": 0.17, "highest_NQR_line_MHz": 0.129}, "H8": {"Vzz_1e21_V_per_m2": 2.66, "asymmetry": 0.07, "isotope": "2H", "quadrupole_coupling_size_MHz": 0.184, "highest_NQR_line_MHz": 0.141}, "H9": {"Vzz_1e21_V_per_m2": 2.6, "asymmetry": 0.11, "isotope": "2H", "quadrupole_coupling_size_MHz": 0.18, "highest_NQR_line_MHz": 0.14}, "H10": {"Vzz_1e21_V_per_m2": 2.91, "asymmetry": 0.05, "isotope": "2H", "quadrupole_coupling_size_MHz": 0.201, "highest_NQR_line_MHz": 0.153}, "H11": {"Vzz_1e21_V_per_m2": 2.83, "asymmetry": 0.07, "isotope": "2H", "quadrupole_coupling_size_MHz": 0.195, "highest_NQR_line_MHz": 0.15}, "O1": {"Vzz_1e21_V_per_m2": -15.1, "asymmetry": 0.03, "isotope": "17O", "quadrupole_coupling_size_MHz": 9.35, "highest_NQR_line_MHz": 2.8}, "O2": {"Vzz_1e21_V_per_m2": 12.1, "asymmetry": 0.03, "isotope": "17O", "quadrupole_coupling_size_MHz": 7.47, "highest_NQR_line_MHz": 2.24}, "O3": {"Vzz_1e21_V_per_m2": 12.1, "asymmetry": 0.21, "isotope": "17O", "quadrupole_coupling_size_MHz": 7.48, "highest_NQR_line_MHz": 2.22}, "O4": {"Vzz_1e21_V_per_m2": 12.8, "asymmetry": 0.21, "isotope": "17O", "quadrupole_coupling_size_MHz": 7.92, "highest_NQR_line_MHz": 2.35}, "O5": {"Vzz_1e21_V_per_m2": 11.8, "asymmetry": 0.08, "isotope": "17O", "quadrupole_coupling_size_MHz": 7.31, "highest_NQR_line_MHz": 2.19}, "N": {"Vzz_1e21_V_per_m2": 2.84, "asymmetry": 0.24, "Vzz_axis": "towards a neighbouring C", "isotope": "14N", "quadrupole_coupling_size_MHz": 1.4, "highest_NQR_line_MHz": 1.14}, "S": {"Vzz_1e21_V_per_m2": 2.18, "asymmetry": 0.62, "isotope": "33S", "quadrupole_coupling_size_MHz": 3.65, "highest_NQR_line_MHz": 1.94}}}, "structure": {"cell": {"a": 5.498, "b": 9.108, "c": 10.271, "beta": 99.01}, "sites": [["C", "2a", 0.0507, 0, 0.4806], ["C", "2a", 0.081, 0.0348, 0.6136], ["C", "2a", 0.0795, 0.5556, 0.817], ["C", "2a", 0.1206, 0.7209, 0.829], ["C", "2a", 0.1757, 0.0182, 0.2551], ["C", "2a", 0.2083, 0.0576, 0.3988], ["C", "2a", 0.2752, 0.126, 0.6666], ["C", "2a", 0.399, 0.1505, 0.4536], ["C", "2a", 0.435, 0.1834, 0.5874], ["H", "2a", -0.0042, 0.5472, 1.0101], ["H", "2a", 0.0431, 0.491, 0.3239], ["H", "2a", 0.0978, 0.4265, 0.5596], ["H", "2a", 0.0723, 0.384, 0.9489], ["H", "2a", 0.2028, 0.9004, 0.2429], ["H", "2a", 0.2249, 0.5058, 0.7708], ["H", "2a", 0.2876, 0.5086, 1.0024], ["H", "2a", 0.3122, 0.0752, 0.207], ["H", "2a", 0.3765, 0.8635, 0.8498], ["H", "2a", 0.4145, 0.7537, 0.37], ["H", "2a", 0.5198, 0.1975, 0.3908], ["O", "2a", 0.0433, 0.3062, 0.158], ["O", "2a", 0.0753, 0.1926, 0.8717], ["O", "2a", 0.3522, 0.7568, 0.827], ["O", "2a", 0.4251, 0.0284, 0.9034], ["O", "2a", 0.4871, 0.2885, 0.8613], ["N", "2a", 0.1088, 0.4951, 0.9532], ["S", "2a", 0.321, 0.1647, 0.8376]], "relaxed_in": "r²SCAN+rVV10", "starting_structure": "a measured one from the Crystallography Open Database"}, "ground_state": {"method": "r²SCAN+rVV10", "program": "dft", "energy_above_hull_meV_per_atom": 168, "magnetic_order": "none"}, "notes_on_the_results": {"notes": ["By Löwdin's projections, N's p orbital along the axis of Vzz holds 1.25 electrons, and the two across it 1.42 each on average. These counts move charge from anions to cations, so they compare only between sites with like neighbours, and to about 0.03 electron. In our tests an imbalance of under 0.2 electron followed the gradient poorly.", "Where the asymmetry is near 1, Vzz's sign and axis say little."]}, "run_times": {"this_property": ["r²SCAN+rVV10 single point with electric field gradients (54 atoms, 72 k-points): 24 s on 16 vCPUs (AMD EPYC).", "r²SCAN+rVV10 single point (54 atoms, 72 k-points): 42 s on 16 vCPUs (AMD EPYC).", "Together these used 18 vCPU-minutes."]}}